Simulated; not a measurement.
{"formula": "Cs2GeSe4", "space_group": "C2/m", "property": "surface energy and band edges", "of": {"face": "(0 0 1)", "termination": "Se, with Cs at 0.39 Å beneath it as cut"}, "method": {"name": "r²SCAN+rVV10 on a slab, with HSE06 for the band edges that are marked so", "program": "dft", "known_error": "In our tests on ten faces, ionisation energies were on average 0.4 eV off in HSE06 and 0.8 in r²SCAN, and up to 1.1 and 1.7 too low (MgO), and seven faces' affinities 0.3 and 0.4 eV off on average, and up to 0.9 and 1.2; the surface energy is untested."}, "notes": ["The cut breaks 10.3 Cs–Se (3.63 to 3.69 Å) bonds per nm², for the two new faces together.", "The slab is bare and stoichiometric. A learned potential (PET-OMat) chose its cut and starting positions, from which r²SCAN+rVV10 relaxed it, with its middle held. A reconstruction may have been missed.", "The remaining notes are on the crystal's structure and ground state.", "The gap in r²SCAN+rVV10 is typically 20 to 30% too narrow, by our tests."], "caution": "The crystal's structure or ground state is in some doubt; see the notes after the results.", "structure": {"cell": {"a": 15.293, "b": 7.615, "c": 10.082, "beta": 121.8}, "sites": [["Cs", "4i", 0.0897, 0, 0.3555], ["Cs", "4i", 0.3407, 0, 0.2157], ["Ge", "4i", 0.3415, 0, 0.7966], ["Se", "4i", 0.182, 0, 0.7689], ["Se", "4i", 0.3736, 0, 0.5995], ["Se", "8j", 0.0863, 0.2489, 0.0319]], "relaxed_in": "r²SCAN+rVV10", "starting_structure": "a calculated one from the Materials Project", "slab": {"atoms": 42, "thickness_A": 25.7, "surface_cell": {"a": 7.61, "b": 8.54, "gamma": 116.5}}}, "values": {"surface_energy_J_per_m2": 0.22, "ionisation_energy_eV": 4.67, "electron_affinity_eV": 2.67, "ionisation_energy_hse06_eV": 5.0, "electron_affinity_hse06_eV": 2.42, "gap_at_face_eV": 2.0, "tensile_surface_stress_averaged_over_directions_N_per_m": 0.1, "outer_atoms_move_out_from_slab_middle_A": {"Se": 0.03}}, "ground_state": {"method": "r²SCAN+rVV10", "program": "dft", "energy_above_hull_meV_per_atom": 0, "magnetic_order": "none"}, "notes_on_the_results": {"notes": ["The remaining notes are on the crystal's structure and ground state.", "Learned potentials relaxed some other structures of this formula and put them higher, and DFT didn't calculate them, so one may still be lower."]}, "run_times": {"this_property": ["The learned potential PET-OMat, first guess at the structure, which DFT may not use (14 atoms): 13 s on 4 vCPUs (AMD EPYC).", "The learned potential PET-OMat, screening and relaxations of candidate slabs, 3 runs (at most 128 atoms): from 41 s (1 face) to 3.7 min (12 faces) on 16 vCPUs, summing to 5.5 min.", "r²SCAN+rVV10 relaxation in a fixed cell, 6 runs (cell with vacuum): from 18 s (28 atoms, 4 k-points, 7 steps) to 42 s (42 atoms, 9 k-points, 6 steps) on 16 vCPUs (AMD EPYC), summing to 3.0 min.", "r²SCAN+rVV10 single point, 8 runs (cell with vacuum): from 8 s (28 atoms, 4 k-points) to 36 s (42 atoms, 9 k-points) on 16 vCPUs (AMD EPYC), summing to 2.7 min.", "r²SCAN+rVV10 single point, 4 runs: from 14 s (14 atoms, 3×3×3 k-mesh) to 25 s (28 atoms, 4 k-points, cell with vacuum) on 4 vCPUs (AMD EPYC), summing to 85 s.", "r²SCAN+rVV10 single point with band energies, 3 runs (42 atoms, 9 k-points, cell with vacuum): from 42 s (bands at 13 k-points) to 69 s (bands at 17 k-points) on 16 vCPUs (AMD EPYC), summing to 2.8 min.", "r²SCAN+rVV10 single point with band energies, 2 runs (14 atoms, bands at 1 k-point): 12 s (16 k-points) and 14 s (3×3×3 k-mesh) on 4 vCPUs (AMD EPYC).", "HSE06 single point with band energies (14 atoms, 3×3×3 k-mesh, bands at 5 k-points): 29 s on 16 vCPUs (AMD EPYC).", "HSE06 single point, 3 runs (28 atoms, 4 k-points, cell with vacuum): 50 to 69 s each on 16 vCPUs (AMD EPYC), summing to 3.0 min.", "Together these used 4.8 vCPU-hours.", "These runs were for 3 cuts of its faces together."]}}